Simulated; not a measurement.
{"subject": "A step of wet etching: the Si–Si bond of SiF₃–Si(SiH₃)₂GeH₃, attacked in water by OH⁻, with 3 further water molecules", "context": "The cluster is a free molecule that stands for one site of SiGe, with no lattice to hold it. The etchant is met in TMAH, KOH and ammonia baths. Clusters and etchants are crossed systematically, so this needn't be a workable etch, and one step's rate isn't a film's etch rate.", "cluster_smiles": "F[Si:1](F)(F)[Si:2]([SiH3])([SiH3])[GeH3]", "etchant_smiles": "[OH-:3]", "numbered_atoms": "1 is the centre, 2 leaves it, and 3 or an atom like it attacks. Protons on N, O, S and halogens are free to move, so the names are of the starting forms.", "total_charge": -1, "method": {"search": "A learned potential (OrbMol-v2), with a correction for the solvent that we fitted to DFT, searched at random for the complexes, intermediates and saddles, with protons passing directly or by way of the other molecules. It kept only paths on which the named etchant breaks the named bond, though a water may bind the centre too, and which leave the cluster's other bonds whole. So an attack by another of the molecules, on another bond or on a capping group may be faster. Most of that search ran on a quicker network that we taught to copy the potential, which then refined the lowest. All structures are closed shells, so no path by way of radicals, or of the solid's own electrons and holes, was searched.", "structures_and_vibrations": "B3LYP-D4 in PySCF, in a C-PCM continuum of water with SMD's radii (but at least 2 Å for metals), then converged the lowest candidates, followed each saddle downhill to both its ends by relaxations in short steps, and gave the vibrations, by differences of its forces. Its basis is def2-SVP on H to F, and def2-TZVP on heavier atoms without the main groups' f functions, with diffuse functions on N, chalcogens and halogens. Every structure, vibration and energy here is from DFT or beyond. ", "energies": "Final energies are single points by PySCF, in the def2-TZVPD basis with density fitting, in SMD's continuum of water at 25 °C, with SMD18's radii for Br and I and at least 2 Å for each metal. Elements past Kr have def2's scalar-relativistic core potentials, and there is no other relativity, no spin–orbit coupling and no counterpoise correction. The second continuum is C-PCM, with 1.2 times the van der Waals radii (1.32 Å for H, and at least 2.4 Å for metals) and no surface tensions. The values in a vacuum are on the same structures. There most ions with two or more negative charges don't bind their last electrons, which only the basis holds in. CCSD(T) is a composite estimate of its basis limit in a vacuum, with ωB97M-V's solvation energy added: Hartree–Fock in quadruple zeta, MP2's correlation extrapolated from triple and quadruple zeta (both by PySCF), and Psi4's DLPNO-CCSD(T) less its local MP2 in triple zeta, with its normal cut-offs, but for a tight one on pairs and looser ones on triples. The bases are jun-cc-pV(n+d)Z for H, B to F and Al to Cl, cc-pwCVnZ for the d block, and aug-cc-pwCVnZ less its highest diffuse shell for the heavier p block, with core potentials from Cu on. The d block's outer cores and the heavier p block's d shells are correlated, and other cores are frozen. On 14 small reactions of ours, the local approximation was 0.014 eV (0.6% of their mean size) from canonical CCSD(T) on average, and at most 0.04 eV (3%), and bound every complex a little too weakly.", "charges_and_bond_orders": "Charges, Wiberg's bond orders (both in intrinsic atomic orbitals) and frontier levels are ωB97M-V's in SMD. Atoms are numbered by their lines in that point's own structure, and angles are in degrees.", "free_energies": "A free energy adds to each method's energy the zero-point and thermal terms of a rigid rotor and harmonic oscillator, with Grimme's free-rotor entropy for soft modes, at 1 mol/L. Each state is the lowest arrangement that was found for it, with no symmetry number or entropy of conformers, so values are for one bond. Changes of conformer and of hydrogen bonds, the moves of protons away from an intermediate's centre or within the reactants' and products' complexes, and a metal's uptake of water are all taken to be fast.", "barriers_and_rates": "The barrier is the largest rise in free energy along the path, from the separate reactants, their complex, or any intermediate that is reached before that rise's top. B3LYP-D4, with estimated thermal terms, judges which minima off the path are so reached. But where such a minimum seemed deep enough to raise the barrier, and its way in lay within about 30 kJ/mol of that top, ωB97M-V at 25 °C settles it for all methods. Every method's barrier is along the path that is lowest by ωB97M-V, which needn't be its own lowest. Rates are Eyring's, with no tunnelling or recrossing. The continuum is that of pure water at 25 °C at every temperature, which is a rough stand-in for a hot or concentrated bath, and its own entropy is counted in the energy. Bringing molecules together costs a gas's entropy here, so a barrier from the separate reactants probably grows too fast with temperature, by roughly 15 kJ/mol in 100 K, and these rates give no reliable activation energy."}, "known_errors": "These calculations missed their check against measurements, in every method. On 31 measured rates of molecules in water, ωB97M-V's barriers are 13 kJ/mol (17%) off on average, which is over a hundredfold in rate. It orders 49 of 53 clearly different pairs of molecules' rates rightly, but its differences are about as far off as the measured ones are large. Against 19 etch rates of Si, Ge and their compounds, each taken as one site's barrier, it's 27 kJ/mol (30%) off, and orders only 16 of 21 clear pairs rightly, so it doesn't predict selectivities. Its 22 activation energies are 30 kJ/mol (51%) too low on average. No molecule tested an oxidation, fluoride's attack on Si, or any bond of Si or Ge but Si–O, and nothing tested HfO₂, ZrO₂, a low-k film or any III–V compound but AlN. For Si–Si and Si–H bonds, ωB97M-V's barriers are 4 kJ/mol (5%) off on average against five etch rates of silicon, in baths with no oxidant. Water's own path also runs in such a bath, so a barrier above water's doesn't mean that this etchant slows the step. In our own tests, three new searches in place of the one, with an earlier and less thorough way of following them up, moved 102 barriers by 4 kJ/mol (6%) on average, 13 of them by over 10, and by at most 26. Converging and vibrating the structures again in a triple-zeta basis on every atom moved 21 smaller cases' barriers by 1.2 kJ/mol (1.4%) on average, and by at most 4. The forces leave out the grid's response. Adding it, on a finer grid, moved 34 structures' free energies by 0.3 kJ/mol on average (0.4% of a typical barrier), and by at most 3.", "separate_reactants": {"about": "The zero of every level is the cluster alone at 1 mol/L, and the etchant together with its waters at 1 mol/L, each in the continuum.", "cluster": {"centre": "Si2", "centre's_charge": 1.72, "centre's_neighbours": [{"atoms": "Si2–Si5", "group": "Si(Ge)(Si)(Si), which leaves", "length_ang": 2.313, "bond_order": 0.93, "charge": -0.25}, {"atoms": "Si2–F1", "group": "F", "length_ang": 1.606, "bond_order": 0.65, "charge": -0.57, "hydrogen_bonds_accepted": 0, "angle_from_the_leaving_atom": 114}, {"atoms": "Si2–F3", "group": "F", "length_ang": 1.606, "bond_order": 0.65, "charge": -0.57, "hydrogen_bonds_accepted": 0, "angle_from_the_leaving_atom": 115}, {"atoms": "Si2–F4", "group": "F", "length_ang": 1.606, "bond_order": 0.65, "charge": -0.57, "hydrogen_bonds_accepted": 0, "angle_from_the_leaving_atom": 114}], "highest_filled_eV": -9.889, "lowest_empty_eV": 0.797, "imaginary_modes_counted_as_real_per_cm": ["20i"]}, "etchant_with_its_waters": {"molecules": "OH⁻ + 3 H₂O", "highest_filled_eV": -9.85}}, "mechanism": "associative: the centre takes a new group, and the bond breaks afterwards", "lowest_path_found": [{"point": "held point 1", "what": "No lower saddle was found for this part, in which Si2–O12 forms and H27 moves from O12 to O9. In its place this is the structure relaxed with Si2–O12 held apart, from which DFT falls to the bonded side when it's let go.", "force_left_on_that_bond_eV_per_ang": 0.1, "free_energy_at_25_C_kJ_per_mol": {"ωB97M-V": 37.0, "PBE0-D3(BJ)": 41.8, "r²SCAN-D4": 36.2, "LC-ωPBE-D3(BJ)": 41.6, "ωB97M-V in C-PCM": 46.2}, "energy_without_thermal_terms_by_ωB97M-V_kJ_per_mol": -29.1, "centre": "Si2", "centre's_charge": 1.7, "centre's_neighbours": [{"atoms": "Si2–Si5", "group": "Si(Ge)(Si)(Si), which leaves", "length_ang": 2.317, "bond_order": 0.93, "charge": -0.23}, {"atoms": "Si2–F1", "group": "F", "length_ang": 1.607, "bond_order": 0.64, "charge": -0.57, "hydrogen_bonds_accepted": 0, "angle_from_the_leaving_atom": 117}, {"atoms": "Si2–F3", "group": "F", "length_ang": 1.604, "bond_order": 0.65, "charge": -0.57, "hydrogen_bonds_accepted": 0, "angle_from_the_leaving_atom": 115}, {"atoms": "Si2–F4", "group": "F", "length_ang": 1.612, "bond_order": 0.64, "charge": -0.58, "hydrogen_bonds_accepted": 0, "angle_from_the_leaving_atom": 112}, {"atoms": "Si2–O12", "group": "OH₂", "length_ang": 3.367, "bond_order": 0, "charge": -0.85, "hydrogen_bonds_accepted": 0, "angle_from_the_leaving_atom": 74}]}, {"point": "intermediate 1", "what": "an adduct", "molecules": "GeSi₄H₁₀OF₃⁻ + 3 H₂O", "free_energy_at_25_C_kJ_per_mol": {"ωB97M-V": -72.1, "PBE0-D3(BJ)": -63.4, "r²SCAN-D4": -68.0, "LC-ωPBE-D3(BJ)": -67.4, "ωB97M-V in C-PCM": -76.7}, "energy_without_thermal_terms_by_ωB97M-V_kJ_per_mol": -151.9, "centre": "Si2", "centre's_charge": 1.7, "centre's_neighbours": [{"atoms": "Si2–Si5", "group": "Si(Ge)(Si)(Si), which leaves", "length_ang": 2.354, "bond_order": 0.83, "charge": -0.24}, {"atoms": "Si2–F1", "group": "F", "length_ang": 1.724, "bond_order": 0.48, "charge": -0.66, "hydrogen_bonds_accepted": 0, "angle_from_the_leaving_atom": 91}, {"atoms": "Si2–F3", "group": "F", "length_ang": 1.656, "bond_order": 0.58, "charge": -0.61, "hydrogen_bonds_accepted": 0, "angle_from_the_leaving_atom": 122}, {"atoms": "Si2–F4", "group": "F", "length_ang": 1.732, "bond_order": 0.48, "charge": -0.66, "hydrogen_bonds_accepted": 0, "angle_from_the_leaving_atom": 90}, {"atoms": "Si2–O9", "group": "OH", "length_ang": 1.672, "bond_order": 0.71, "charge": -0.9, "hydrogen_bonds_accepted": 1, "angle_from_the_leaving_atom": 122}], "imaginary_modes_counted_as_real_per_cm": ["22i"]}, {"point": "saddle 1", "what": "Between the two ends of its descents, Si2–O12 forms.", "unstable_mode_per_cm": "75i", "that_mode_mostly_changes": ["Si2–O12"], "free_energy_at_25_C_kJ_per_mol": {"ωB97M-V": -38.1, "PBE0-D3(BJ)": -20.8, "r²SCAN-D4": -31.6, "LC-ωPBE-D3(BJ)": -27.0, "ωB97M-V in C-PCM": -48.9}, "energy_without_thermal_terms_by_ωB97M-V_kJ_per_mol": -120.5, "centre": "Si2", "centre's_charge": 1.69, "centre's_neighbours": [{"atoms": "Si2–Si5", "group": "Si(Ge)(Si)(Si), which leaves", "length_ang": 2.389, "bond_order": 0.79, "charge": -0.19}, {"atoms": "Si2–F1", "group": "F", "length_ang": 1.678, "bond_order": 0.53, "charge": -0.63, "hydrogen_bonds_accepted": 0, "angle_from_the_leaving_atom": 98}, {"atoms": "Si2–F3", "group": "F", "length_ang": 1.704, "bond_order": 0.49, "charge": -0.64, "hydrogen_bonds_accepted": 0, "angle_from_the_leaving_atom": 89}, {"atoms": "Si2–F4", "group": "F", "length_ang": 1.719, "bond_order": 0.49, "charge": -0.65, "hydrogen_bonds_accepted": 0, "angle_from_the_leaving_atom": 90}, {"atoms": "Si2–O9", "group": "OH", "length_ang": 1.723, "bond_order": 0.63, "charge": -0.88, "hydrogen_bonds_accepted": 1, "angle_from_the_leaving_atom": 164}, {"atoms": "Si2–O12", "group": "OH₂", "length_ang": 2.351, "bond_order": 0.18, "charge": -0.74, "hydrogen_bonds_accepted": 0, "angle_from_the_leaving_atom": 81}]}, {"point": "intermediate 2", "what": "an adduct", "molecules": "GeSi₄H₁₂O₂F₃⁻ + 2 H₂O", "free_energy_at_25_C_kJ_per_mol": {"ωB97M-V": -42.9, "PBE0-D3(BJ)": -28.8, "r²SCAN-D4": -37.7, "LC-ωPBE-D3(BJ)": -34.8, "ωB97M-V in C-PCM": -47.8}, "energy_without_thermal_terms_by_ωB97M-V_kJ_per_mol": -130.2, "centre": "Si2", "centre's_charge": 1.71, "centre's_neighbours": [{"atoms": "Si2–Si5", "group": "Si(Ge)(Si)(Si), which leaves", "length_ang": 2.422, "bond_order": 0.73, "charge": -0.24}, {"atoms": "Si2–F1", "group": "F", "length_ang": 1.703, "bond_order": 0.51, "charge": -0.65, "hydrogen_bonds_accepted": 0, "angle_from_the_leaving_atom": 177}, {"atoms": "Si2–F3", "group": "F", "length_ang": 1.716, "bond_order": 0.49, "charge": -0.64, "hydrogen_bonds_accepted": 0, "angle_from_the_leaving_atom": 89}, {"atoms": "Si2–F4", "group": "F", "length_ang": 1.701, "bond_order": 0.51, "charge": -0.64, "hydrogen_bonds_accepted": 0, "angle_from_the_leaving_atom": 91}, {"atoms": "Si2–O11", "group": "OH", "length_ang": 1.745, "bond_order": 0.59, "charge": -0.9, "hydrogen_bonds_accepted": 1, "angle_from_the_leaving_atom": 91}, {"atoms": "Si2–O12", "group": "OH₂", "length_ang": 2.036, "bond_order": 0.31, "charge": -0.71, "hydrogen_bonds_accepted": 0, "angle_from_the_leaving_atom": 92}]}, {"point": "saddle 2", "what": "Between the two ends of its descents, Si2–Si5 breaks.", "unstable_mode_per_cm": "52i", "that_mode_mostly_changes": ["Si2–Si5"], "free_energy_at_25_C_kJ_per_mol": {"ωB97M-V": -25.9, "PBE0-D3(BJ)": -8.4, "r²SCAN-D4": -18.9, "LC-ωPBE-D3(BJ)": 2.0, "ωB97M-V in C-PCM": -27.9}, "energy_without_thermal_terms_by_ωB97M-V_kJ_per_mol": -108.3, "centre": "Si2", "centre's_charge": 1.97, "centre's_neighbours": [{"atoms": "Si2–Si5", "group": "Si(Ge)(Si)(Si), which leaves", "length_ang": 3.28, "bond_order": 0.15, "charge": -0.43}, {"atoms": "Si2–F1", "group": "F", "length_ang": 1.643, "bond_order": 0.57, "charge": -0.62, "hydrogen_bonds_accepted": 0, "angle_from_the_leaving_atom": 173}, {"atoms": "Si2–F3", "group": "F", "length_ang": 1.664, "bond_order": 0.54, "charge": -0.63, "hydrogen_bonds_accepted": 0, "angle_from_the_leaving_atom": 87}, {"atoms": "Si2–F4", "group": "F", "length_ang": 1.675, "bond_order": 0.53, "charge": -0.63, "hydrogen_bonds_accepted": 0, "angle_from_the_leaving_atom": 80}, {"atoms": "Si2–O9", "group": "OH", "length_ang": 1.68, "bond_order": 0.7, "charge": -0.92, "hydrogen_bonds_accepted": 0, "angle_from_the_leaving_atom": 82}, {"atoms": "Si2–O12", "group": "OH₂", "length_ang": 1.8, "bond_order": 0.49, "charge": -0.7, "hydrogen_bonds_accepted": 0, "angle_from_the_leaving_atom": 77}]}, {"point": "intermediate 3", "what": "an intermediate with the bond broken and a new group on the centre", "molecules": "SiH₃O₂F₃ + GeSi₃H₉⁻ + 2 H₂O", "free_energy_at_25_C_kJ_per_mol": {"ωB97M-V": -50.8, "PBE0-D3(BJ)": -41.8, "r²SCAN-D4": -52.5, "LC-ωPBE-D3(BJ)": -27.2, "ωB97M-V in C-PCM": -61.3}, "energy_without_thermal_terms_by_ωB97M-V_kJ_per_mol": -132.8, "centre": "Si2", "centre's_charge": 2.03, "centre's_neighbours": [{"atoms": "Si2–Si5", "group": "Si(Ge)(Si)(Si), which leaves", "length_ang": 4.216, "bond_order": 0, "charge": -0.45}, {"atoms": "Si2–F1", "group": "F", "length_ang": 1.628, "bond_order": 0.6, "charge": -0.6, "hydrogen_bonds_accepted": 0, "angle_from_the_leaving_atom": 132}, {"atoms": "Si2–F3", "group": "F", "length_ang": 1.676, "bond_order": 0.55, "charge": -0.63, "hydrogen_bonds_accepted": 0, "angle_from_the_leaving_atom": 137}, {"atoms": "Si2–F4", "group": "F", "length_ang": 1.626, "bond_order": 0.6, "charge": -0.6, "hydrogen_bonds_accepted": 0, "angle_from_the_leaving_atom": 68}, {"atoms": "Si2–O11", "group": "OH₂", "length_ang": 1.831, "bond_order": 0.45, "charge": -0.72, "hydrogen_bonds_accepted": 0, "angle_from_the_leaving_atom": 45}, {"atoms": "Si2–O12", "group": "OH", "length_ang": 1.656, "bond_order": 0.71, "charge": -0.88, "hydrogen_bonds_accepted": 1, "angle_from_the_leaving_atom": 68}]}, {"point": "saddle 3", "what": "Between the two ends of its descents, H26 moves from O11 to Si5.", "unstable_mode_per_cm": "1039i", "that_mode_mostly_changes": ["O11–H26", "Si5–H26"], "free_energy_at_25_C_kJ_per_mol": {"ωB97M-V": -41.4, "PBE0-D3(BJ)": -34.2, "r²SCAN-D4": -50.9, "LC-ωPBE-D3(BJ)": -25.0, "ωB97M-V in C-PCM": -50.4}, "energy_without_thermal_terms_by_ωB97M-V_kJ_per_mol": -110.9, "centre": "Si2", "centre's_charge": 2.01, "centre's_neighbours": [{"atoms": "Si2–Si5", "group": "Si(Ge)(Si)(Si), which leaves", "length_ang": 4.112, "bond_order": 0, "charge": -0.31}, {"atoms": "Si2–F1", "group": "F", "length_ang": 1.641, "bond_order": 0.58, "charge": -0.61, "hydrogen_bonds_accepted": 0, "angle_from_the_leaving_atom": 66}, {"atoms": "Si2–F3", "group": "F", "length_ang": 1.644, "bond_order": 0.58, "charge": -0.61, "hydrogen_bonds_accepted": 0, "angle_from_the_leaving_atom": 133}, {"atoms": "Si2–F4", "group": "F", "length_ang": 1.689, "bond_order": 0.53, "charge": -0.65, "hydrogen_bonds_accepted": 0, "angle_from_the_leaving_atom": 138}, {"atoms": "Si2–O11", "group": "OH₂", "length_ang": 1.795, "bond_order": 0.5, "charge": -0.8, "hydrogen_bonds_accepted": 0, "angle_from_the_leaving_atom": 44}, {"atoms": "Si2–O12", "group": "OH", "length_ang": 1.649, "bond_order": 0.74, "charge": -0.93, "hydrogen_bonds_accepted": 0, "angle_from_the_leaving_atom": 75}], "other_changing_bonds": [{"atoms": "Si5–H26", "length_ang": 1.842, "bond_order": 0.52}, {"atoms": "O11–H26", "length_ang": 1.252, "bond_order": 0.39}]}, {"point": "the products' complex", "molecules": "SiH₂O₂F₃⁻ + GeSi₃H₁₀ + 2 H₂O", "free_energy_at_25_C_kJ_per_mol": {"ωB97M-V": -165.1, "PBE0-D3(BJ)": -137.9, "r²SCAN-D4": -154.3, "LC-ωPBE-D3(BJ)": -150.1, "ωB97M-V in C-PCM": -165.4}, "energy_without_thermal_terms_by_ωB97M-V_kJ_per_mol": -243.2, "centre": "Si2", "centre's_charge": 2.0, "centre's_neighbours": [{"atoms": "Si2–Si5", "group": "SiH(Ge)(Si)(Si), which leaves", "length_ang": 4.587, "bond_order": 0, "charge": 0.04}, {"atoms": "Si2–F1", "group": "F", "length_ang": 1.645, "bond_order": 0.59, "charge": -0.61, "hydrogen_bonds_accepted": 0}, {"atoms": "Si2–F3", "group": "F", "length_ang": 1.691, "bond_order": 0.5, "charge": -0.66, "hydrogen_bonds_accepted": 0}, {"atoms": "Si2–F4", "group": "F", "length_ang": 1.714, "bond_order": 0.5, "charge": -0.65, "hydrogen_bonds_accepted": 0}, {"atoms": "Si2–O10", "group": "OH", "length_ang": 1.677, "bond_order": 0.68, "charge": -0.88, "hydrogen_bonds_accepted": 1}, {"atoms": "Si2–O11", "group": "OH", "length_ang": 1.676, "bond_order": 0.69, "charge": -0.9, "hydrogen_bonds_accepted": 1}]}], "barrier": {"at_25_C_kJ_per_mol": {"ωB97M-V": 46.2, "PBE0-D3(BJ)": 55.1, "r²SCAN-D4": 49.1, "LC-ωPBE-D3(BJ)": 69.4, "ωB97M-V in C-PCM": 48.8}, "range_over_the_methods_kJ_per_mol": 23.2, "that_range_as_percent_of_ωB97M-V's_barrier": 50, "by_ωB97M-V_it_runs": "from intermediate 1 to saddle 2", "its_parts_by_ωB97M-V_kJ_per_mol": {"energy_in_a_vacuum": 52.7, "the_continuum": -9.1, "zero_point_energy": -1.2, "thermal_enthalpy": -3.1, "minus_T_times_entropy": 7.0}, "the_same_rise_by_the_structures'_B3LYP-D4_kJ_per_mol": 74.3}, "rates": [{"celsius": 25, "barrier_by_ωB97M-V_kJ_per_mol": 46.2, "log10_of_the_rate_per_second_with_1_mol_per_L_of_etchant": {"ωB97M-V": 4.7, "PBE0-D3(BJ)": 3.1, "r²SCAN-D4": 4.2, "LC-ωPBE-D3(BJ)": 0.6, "ωB97M-V in C-PCM": 4.2}}, {"celsius": 80, "barrier_by_ωB97M-V_kJ_per_mol": 47.6, "log10_of_the_rate_per_second_with_1_mol_per_L_of_etchant": {"ωB97M-V": 5.8, "PBE0-D3(BJ)": 4.6, "r²SCAN-D4": 5.5, "LC-ωPBE-D3(BJ)": 2.4, "ωB97M-V in C-PCM": 4.5}}], "no_reactants'_complex": "By ωB97M-V at 25 °C, the lowest that was found lies above both the separate reactants and a saddle or held point that leads on from it, so it's left out, and the path starts from the separate reactants.", "another_path": {"mechanism": "associative: the centre takes a new group, and the bond breaks afterwards", "points": ["held point 1", "intermediate 1", {"point": "saddle 4", "what": "Between the two ends of its descents, Si2–Si5 breaks.", "unstable_mode_per_cm": "81i", "that_mode_mostly_changes": ["Si2–Si5"], "free_energy_at_25_C_kJ_per_mol": {"ωB97M-V": -31.3, "PBE0-D3(BJ)": -22.5, "r²SCAN-D4": -29.1, "LC-ωPBE-D3(BJ)": -7.4, "ωB97M-V in C-PCM": -39.8}, "energy_without_thermal_terms_by_ωB97M-V_kJ_per_mol": -108.5, "centre": "Si2", "centre's_charge": 2.02, "centre's_neighbours": [{"atoms": "Si2–Si5", "group": "Si(Ge)(Si)(Si), which leaves", "length_ang": 3.134, "bond_order": 0.21, "charge": -0.47}, {"atoms": "Si2–F1", "group": "F", "length_ang": 1.622, "bond_order": 0.6, "charge": -0.6, "hydrogen_bonds_accepted": 0, "angle_from_the_leaving_atom": 170}, {"atoms": "Si2–F3", "group": "F", "length_ang": 1.603, "bond_order": 0.63, "charge": -0.57, "hydrogen_bonds_accepted": 0, "angle_from_the_leaving_atom": 80}, {"atoms": "Si2–F4", "group": "F", "length_ang": 1.602, "bond_order": 0.63, "charge": -0.57, "hydrogen_bonds_accepted": 0, "angle_from_the_leaving_atom": 73}, {"atoms": "Si2–O11", "group": "OH", "length_ang": 1.593, "bond_order": 0.86, "charge": -0.92, "hydrogen_bonds_accepted": 0, "angle_from_the_leaving_atom": 88}]}, {"point": "intermediate 4", "what": "an intermediate with the bond broken and a new group on the centre", "molecules": "SiHOF₃ + GeSi₃H₉⁻ + 3 H₂O", "free_energy_at_25_C_kJ_per_mol": {"ωB97M-V": -46.1, "PBE0-D3(BJ)": -40.4, "r²SCAN-D4": -48.3, "LC-ωPBE-D3(BJ)": -18.5, "ωB97M-V in C-PCM": -53.2}, "energy_without_thermal_terms_by_ωB97M-V_kJ_per_mol": -119.3, "centre": "Si2", "centre's_charge": 2.12, "centre's_neighbours": [{"atoms": "Si2–Si5", "group": "Si(Ge)(Si)(Si), which leaves", "length_ang": 4.223, "bond_order": 0, "charge": -0.48}, {"atoms": "Si2–F1", "group": "F", "length_ang": 1.59, "bond_order": 0.65, "charge": -0.57, "hydrogen_bonds_accepted": 0, "angle_from_the_leaving_atom": 70}, {"atoms": "Si2–F3", "group": "F", "length_ang": 1.592, "bond_order": 0.65, "charge": -0.57, "hydrogen_bonds_accepted": 0, "angle_from_the_leaving_atom": 172}, {"atoms": "Si2–F4", "group": "F", "length_ang": 1.59, "bond_order": 0.65, "charge": -0.57, "hydrogen_bonds_accepted": 0, "angle_from_the_leaving_atom": 70}, {"atoms": "Si2–O11", "group": "OH", "length_ang": 1.58, "bond_order": 0.87, "charge": -0.94, "hydrogen_bonds_accepted": 1, "angle_from_the_leaving_atom": 78}]}, {"point": "saddle 5", "what": "Between the two ends of its descents, H25 moves from O11 to O10.", "unstable_mode_per_cm": "474i", "that_mode_mostly_changes": ["O10–H25", "O11–H25"], "free_energy_at_25_C_kJ_per_mol": {"ωB97M-V": -41.6, "PBE0-D3(BJ)": -39.4, "r²SCAN-D4": -48.9, "LC-ωPBE-D3(BJ)": -16.1, "ωB97M-V in C-PCM": -50.1}, "energy_without_thermal_terms_by_ωB97M-V_kJ_per_mol": -109.2, "note": "By ωB97M-V, with the thermal terms, it lies under a neighbouring minimum, and so is no barrier from that side.", "centre": "Si2", "centre's_charge": 2.09, "centre's_neighbours": [{"atoms": "Si2–Si5", "group": "Si(Ge)(Si)(Si), which leaves", "length_ang": 4.694, "bond_order": 0, "charge": -0.47}, {"atoms": "Si2–F1", "group": "F", "length_ang": 1.597, "bond_order": 0.64, "charge": -0.58, "hydrogen_bonds_accepted": 0, "angle_from_the_leaving_atom": 56}, {"atoms": "Si2–F3", "group": "F", "length_ang": 1.601, "bond_order": 0.64, "charge": -0.58, "hydrogen_bonds_accepted": 0, "angle_from_the_leaving_atom": 144}, {"atoms": "Si2–F4", "group": "F", "length_ang": 1.597, "bond_order": 0.64, "charge": -0.58, "hydrogen_bonds_accepted": 0, "angle_from_the_leaving_atom": 110}, {"atoms": "Si2–O11", "group": "OH", "length_ang": 1.565, "bond_order": 0.94, "charge": -0.99, "hydrogen_bonds_accepted": 1, "angle_from_the_leaving_atom": 63}], "other_changing_bonds": [{"atoms": "O10–H25", "length_ang": 1.213, "bond_order": 0.41}, {"atoms": "O11–H25", "length_ang": 1.198, "bond_order": 0.42}]}, {"point": "intermediate 5", "what": "an intermediate with the bond broken and a new group on the centre", "molecules": "SiOF₃⁻ + GeSi₃H₉⁻ + H₃O⁺ + 2 H₂O", "free_energy_at_25_C_kJ_per_mol": {"ωB97M-V": -31.7, "PBE0-D3(BJ)": -31.1, "r²SCAN-D4": -40.5, "LC-ωPBE-D3(BJ)": -8.0, "ωB97M-V in C-PCM": -38.5}, "energy_without_thermal_terms_by_ωB97M-V_kJ_per_mol": -105.1, "centre": "Si2", "centre's_charge": 2.06, "centre's_neighbours": [{"atoms": "Si2–Si5", "group": "Si(Ge)(Si)(Si), which leaves", "length_ang": 4.7, "bond_order": 0, "charge": -0.46}, {"atoms": "Si2–F1", "group": "F", "length_ang": 1.603, "bond_order": 0.62, "charge": -0.58, "hydrogen_bonds_accepted": 0, "angle_from_the_leaving_atom": 57}, {"atoms": "Si2–F3", "group": "F", "length_ang": 1.606, "bond_order": 0.62, "charge": -0.59, "hydrogen_bonds_accepted": 0, "angle_from_the_leaving_atom": 145}, {"atoms": "Si2–F4", "group": "F", "length_ang": 1.603, "bond_order": 0.63, "charge": -0.59, "hydrogen_bonds_accepted": 0, "angle_from_the_leaving_atom": 109}, {"atoms": "Si2–O11", "group": "O", "length_ang": 1.557, "bond_order": 1.0, "charge": -1.04, "hydrogen_bonds_accepted": 2, "angle_from_the_leaving_atom": 63}]}, {"point": "saddle 6", "what": "Between the two ends of its descents, H22 moves from O10 to Si5.", "unstable_mode_per_cm": "831i", "that_mode_mostly_changes": ["O10–H22", "Si5–H22"], "free_energy_at_25_C_kJ_per_mol": {"ωB97M-V": -25.6, "PBE0-D3(BJ)": -27.5, "r²SCAN-D4": -41.6, "LC-ωPBE-D3(BJ)": -7.7, "ωB97M-V in C-PCM": -33.9}, "energy_without_thermal_terms_by_ωB97M-V_kJ_per_mol": -90.8, "centre": "Si2", "centre's_charge": 2.05, "centre's_neighbours": [{"atoms": "Si2–Si5", "group": "Si(Ge)(Si)(Si), which leaves", "length_ang": 4.632, "bond_order": 0, "charge": -0.34}, {"atoms": "Si2–F1", "group": "F", "length_ang": 1.606, "bond_order": 0.62, "charge": -0.59, "hydrogen_bonds_accepted": 0, "angle_from_the_leaving_atom": 58}, {"atoms": "Si2–F3", "group": "F", "length_ang": 1.609, "bond_order": 0.62, "charge": -0.59, "hydrogen_bonds_accepted": 0, "angle_from_the_leaving_atom": 153}, {"atoms": "Si2–F4", "group": "F", "length_ang": 1.607, "bond_order": 0.62, "charge": -0.59, "hydrogen_bonds_accepted": 0, "angle_from_the_leaving_atom": 100}, {"atoms": "Si2–O11", "group": "O", "length_ang": 1.553, "bond_order": 1.05, "charge": -1.07, "hydrogen_bonds_accepted": 2, "angle_from_the_leaving_atom": 66}], "other_changing_bonds": [{"atoms": "Si5–H22", "length_ang": 1.881, "bond_order": 0.48}, {"atoms": "O10–H22", "length_ang": 1.211, "bond_order": 0.43}]}, "the products' complex"], "barrier_at_25_C_kJ_per_mol": {"ωB97M-V": 46.5, "PBE0-D3(BJ)": 41.8, "r²SCAN-D4": 38.9, "LC-ωPBE-D3(BJ)": 60.0, "ωB97M-V in C-PCM": 46.2}}, "net_reaction": {"about": "That bond's reaction with the neutral reagent, between separate molecules in the continuum with no explicit water, each at 1 mol/L but for water, which is pure. Against eight measured equilibria, ωB97M-V's net reactions are 28 kJ/mol (109%) too favourable for the four in which HF replaces a borate's OH, and 6 (47%) off on average for the rest.", "smiles": "F[Si](F)(F)[Si]([SiH3])([SiH3])[GeH3] + O >> O[Si](F)(F)F + [SiH3][SiH]([SiH3])[GeH3]", "free_energy_at_25_C_kJ_per_mol": {"ωB97M-V": -104.2, "PBE0-D3(BJ)": -87.2, "r²SCAN-D4": -102.7, "LC-ωPBE-D3(BJ)": -90.1, "CCSD(T)": -105.8, "ωB97M-V in C-PCM": -111.1}, "energy_without_thermal_terms_by_ωB97M-V_kJ_per_mol": -82.4}, "other_saddles_or_held_points": {"about": "These are the structures' own B3LYP-D4 energies, with no thermal terms, above the separate reactants. None is on the paths above.", "list": [{"between": ["the products' complex", "an intermediate with the bond broken and a new group on the centre"], "is_a_saddle": true, "energy_kJ_per_mol": -102.3, "changing_bonds_ang": ["Si–H 1.94", "O–H 1.15"]}, {"between": ["intermediate 2", "an intermediate with the bond broken and a new group on the centre"], "is_a_saddle": true, "energy_kJ_per_mol": -61.5, "changing_bonds_ang": ["Si–Si 3.53", "O–H 1.41", "O–H 1.07"]}, {"between": ["the products' complex", "intermediate 1"], "is_a_saddle": true, "energy_kJ_per_mol": -58.5, "changing_bonds_ang": ["Si–Si 3.29", "Si–O 1.85", "Si–H 2.46"]}, {"between": ["intermediate 1", "an adduct"], "is_a_saddle": true, "energy_kJ_per_mol": -48.2, "changing_bonds_ang": ["O–H 1.36", "O–H 1.10", "O–H 1.45", "O–H 1.05"]}, {"between": ["the reactants' complex", "an adduct"], "is_a_saddle": false, "energy_kJ_per_mol": -21.1, "changing_bonds_ang": ["Si–O 3.37"]}]}, "starts_in_the_search": 7545, "series": ["SiF₃ bound to a larger piece of Si or SiGe, in which what changes is the group that leaves", "SiF₃–Si(SiH₃)₂GeH₃ with each etchant"], "structures_ang": {"the separate cluster": ["F 0.516 -2.993 -0.996", "Si -0.674 -1.929 -0.809", "F -1.766 -2.699 0.082", "F -1.349 -1.820 -2.262", "Si 0.023 0.099 0.058", "Si -1.911 1.394 0.370", "Si 1.114 -0.390 2.079", "Ge 1.504 1.040 -1.581", "H -2.817 0.732 1.342", "H -2.616 1.566 -0.925", "H -1.513 2.725 0.894", "H 2.272 -1.282 1.822", "H 1.592 0.880 2.681", "H 0.175 -1.057 3.017", "H 0.736 1.273 -2.895", "H 2.679 0.077 -1.828", "H 2.037 2.382 -1.048"], "held point 1": ["F 1.234 -0.946 1.951", "Si 1.489 0.147 0.800", "F 0.697 1.458 1.276", "F 3.036 0.547 1.006", "Si 1.060 -0.516 -1.378", "Si 0.117 -2.668 -1.385", "Si 3.156 -0.515 -2.434", "Ge -0.366 1.150 -2.344", "O -2.214 0.855 2.654", "O -0.337 0.270 4.375", "O -2.362 2.815 0.923", "O -1.726 -0.850 0.736", "H 0.336 -3.345 -0.084", "H 0.787 -3.460 -2.451", "H -1.333 -2.603 -1.687", "H 4.070 -1.480 -1.769", "H 2.984 -0.916 -3.855", "H 3.764 0.840 -2.384", "H -1.785 1.047 -1.752", "H -0.437 0.919 -3.865", "H 0.205 2.553 -2.066", "H -3.084 0.679 3.040", "H 0.263 -0.310 3.885", "H -1.074 0.495 3.711", "H -2.135 2.404 0.076", "H -2.318 2.058 1.598", "H -1.939 -0.193 1.482", "H -2.086 -0.437 -0.061"], "intermediate 1": ["F 1.474 1.946 -1.272", "Si 0.200 1.902 -0.111", "F -0.109 3.494 -0.442", "F -1.121 1.922 1.008", "Si -0.856 0.163 -1.296", "Si -2.826 0.934 -2.298", "Si 0.527 -0.730 -2.958", "Ge -1.474 -1.643 0.150", "O 1.317 1.606 1.097", "O 1.410 -1.745 2.881", "O 2.797 -0.670 0.764", "O 0.496 0.753 3.583", "H -3.504 -0.140 -3.074", "H -3.787 1.429 -1.274", "H -2.547 2.058 -3.235", "H 0.852 0.271 -4.010", "H -0.096 -1.902 -3.635", "H 1.810 -1.196 -2.359", "H -2.533 -2.558 -0.509", "H -2.059 -1.142 1.488", "H -0.252 -2.532 0.476", "H 0.947 1.417 1.994", "H 0.660 -2.247 2.525", "H 1.919 -1.459 2.082", "H 2.577 -1.040 -0.105", "H 2.314 0.193 0.803", "H 1.052 1.085 4.304", "H 0.811 -0.171 3.421"], "saddle 1": ["F -0.218 2.718 -0.699", "Si -0.721 1.186 -0.235", "F 0.064 1.208 1.277", "F -1.635 0.898 -1.661", "Si 1.111 -0.050 -1.141", "Si 2.810 1.384 -1.882", "Si 0.559 -1.358 -3.000", "Ge 2.194 -1.503 0.421", "O -2.164 1.647 0.587", "O -1.287 -1.224 3.024", "O -2.642 1.131 3.169", "O -1.415 -0.991 0.315", "H 2.335 2.285 -2.970", "H 4.000 0.659 -2.417", "H 3.304 2.259 -0.780", "H 1.706 -2.178 -3.489", "H 0.115 -0.517 -4.148", "H -0.551 -2.307 -2.701", "H 3.399 -2.253 -0.203", "H 1.245 -2.590 0.980", "H 2.748 -0.727 1.641", "H -2.943 1.651 0.013", "H -1.793 -0.391 3.207", "H -1.828 -1.939 3.391", "H -2.464 1.369 2.216", "H -2.201 1.819 3.689", "H -1.368 -1.129 1.297", "H -2.358 -1.056 0.100"], "intermediate 2": ["F 2.774 1.284 1.966", "Si 1.427 0.408 1.402", "F 0.538 0.954 2.764", "F 1.949 -0.999 2.203", "Si -0.564 -0.718 0.606", "Si -0.194 -2.724 -0.544", "Si -1.911 -1.361 2.412", "Ge -2.104 0.476 -0.791", "O 0.632 2.640 -1.969", "O 1.596 0.220 -2.681", "O 2.255 0.099 -0.103", "O 0.823 2.194 0.634", "H -1.457 -3.469 -0.825", "H 0.465 -2.504 -1.864", "H 0.686 -3.652 0.224", "H -3.048 -2.240 2.008", "H -2.514 -0.186 3.105", "H -1.139 -2.116 3.441", "H -2.311 1.935 -0.312", "H -1.651 0.558 -2.269", "H -3.511 -0.176 -0.809", "H 3.175 0.407 -0.086", "H 0.935 -0.456 -2.894", "H 0.913 1.772 -2.362", "H 0.732 2.322 -0.360", "H 1.810 0.084 -1.716", "H -0.002 2.512 1.033", "H -0.302 2.737 -2.213"], "saddle 2": ["F 2.495 0.822 -3.253", "Si 1.689 0.827 -1.822", "F 2.994 0.404 -0.880", "F 0.167 1.052 -2.486", "Si -0.145 0.540 0.883", "Si -1.074 -1.428 1.781", "Si -0.254 1.760 2.892", "Ge -2.221 1.394 -0.003", "O 1.790 2.417 -1.289", "O 2.198 -2.541 0.012", "O -1.193 -1.687 -2.141", "O 1.263 -0.921 -1.794", "H -0.118 -2.138 2.691", "H -2.341 -1.321 2.578", "H -1.394 -2.442 0.723", "H 0.782 1.317 3.880", "H -1.541 1.733 3.663", "H 0.023 3.218 2.687", "H -3.453 1.508 0.952", "H -2.771 0.547 -1.195", "H -2.080 2.823 -0.608", "H 1.023 2.954 -1.533", "H 2.266 -2.089 0.869", "H 3.099 -2.845 -0.181", "H -1.401 -2.273 -1.395", "H -1.772 -0.915 -2.004", "H 1.670 -1.520 -1.084", "H 0.297 -1.197 -1.945"], "intermediate 3": ["F 0.314 -3.581 -2.265", "Si -0.665 -2.382 -1.763", "F -1.793 -2.755 -2.945", "F -1.745 -2.691 -0.587", "Si -0.363 0.373 1.415", "Si -2.198 1.390 0.355", "Si -1.181 0.520 3.611", "Ge 1.038 2.332 1.460", "O 2.964 -1.434 -1.077", "O 1.813 0.785 -2.122", "O 0.549 -2.087 -0.425", "O -0.433 -0.836 -2.309", "H -2.780 2.602 1.018", "H -1.867 1.835 -1.035", "H -3.351 0.448 0.198", "H -2.332 -0.407 3.844", "H -0.157 0.132 4.631", "H -1.670 1.866 4.049", "H 0.409 3.647 2.011", "H 2.341 2.142 2.289", "H 1.545 2.728 0.038", "H 3.358 -1.968 -1.784", "H 0.959 0.298 -2.157", "H 1.699 1.449 -1.420", "H 0.289 -1.343 0.243", "H 1.516 -1.902 -0.694", "H 2.709 -0.573 -1.502", "H -0.967 -0.590 -3.080"], "saddle 3": ["F -2.964 -1.021 0.797", "Si -3.027 0.482 0.141", "F -3.835 1.682 0.920", "F -4.460 0.054 -0.644", "Si 0.785 -1.012 0.528", "Si 2.883 -0.042 0.123", "Si 0.386 -2.097 -1.518", "Ge 1.311 -2.844 1.994", "O -0.564 3.330 0.708", "O 0.158 2.122 -1.660", "O -1.591 0.864 1.149", "O -2.295 0.801 -1.303", "H 2.786 0.997 -0.953", "H 3.948 -0.987 -0.329", "H 3.432 0.664 1.318", "H -0.910 -2.838 -1.507", "H 0.299 -1.122 -2.646", "H 1.426 -3.094 -1.916", "H 1.761 -2.363 3.398", "H 0.084 -3.763 2.235", "H 2.443 -3.774 1.481", "H 0.207 3.540 1.257", "H 0.127 2.600 -2.504", "H 1.036 1.707 -1.636", "H -1.242 1.792 1.075", "H -0.604 0.118 0.961", "H -0.194 3.035 -0.157", "H -1.387 1.168 -1.313"], "the products' complex": ["F -2.579 -3.140 2.148", "Si -1.549 -1.899 1.827", "F -1.645 -1.414 3.445", "F -1.478 -2.419 0.196", "Si 0.929 0.172 -1.430", "Si 2.654 -0.218 -2.968", "Si 1.034 2.398 -0.704", "Ge -1.178 -0.221 -2.491", "O 1.353 0.310 2.809", "O -2.193 -0.420 1.371", "O 0.099 -2.138 2.018", "O -1.085 1.736 2.686", "H 3.987 0.040 -2.359", "H 2.495 0.684 -4.139", "H 2.628 -1.624 -3.454", "H 2.221 2.630 0.161", "H 1.135 3.295 -1.887", "H -0.185 2.779 0.056", "H -1.328 -1.690 -2.934", "H -1.304 0.677 -3.741", "H -2.353 0.129 -1.551", "H 1.092 -0.744 -0.272", "H -1.540 1.016 2.187", "H -2.280 -0.301 0.412", "H 0.539 -2.434 1.207", "H 0.998 -0.567 2.554", "H 0.560 0.890 2.793", "H -1.026 2.473 2.059"], "saddle 4": ["F -1.724 -0.891 4.057", "Si -0.987 -0.525 2.659", "F -0.077 -1.838 2.525", "F -0.138 0.739 3.158", "Si 0.840 0.336 0.263", "Si 3.008 0.569 1.135", "Si 1.476 -0.044 -1.971", "Ge 0.332 2.675 0.007", "O -2.153 -1.664 -2.351", "O -2.662 0.465 -0.735", "O -2.245 -0.317 1.704", "O -0.502 -2.821 -0.482", "H 3.001 1.107 2.531", "H 3.715 -0.748 1.228", "H 3.946 1.459 0.380", "H 0.320 0.035 -2.917", "H 2.498 0.899 -2.526", "H 2.055 -1.408 -2.173", "H -0.965 2.903 -0.828", "H 0.055 3.392 1.358", "H 1.403 3.556 -0.703", "H -1.554 -2.146 -1.729", "H -2.131 1.226 -1.021", "H -2.267 -0.008 0.743", "H -2.463 -0.260 -1.383", "H -1.580 -1.399 -3.088", "H -1.018 -3.286 0.195", "H -0.183 -2.008 -0.035"], "intermediate 4": ["F 0.641 0.684 2.827", "Si -0.020 2.084 2.466", "F -0.224 2.818 3.863", "F 1.085 2.917 1.684", "Si 1.084 0.074 -1.080", "Si 3.216 -0.012 -0.092", "Si 1.741 -0.954 -3.091", "Ge 0.218 -1.957 -0.098", "O -3.332 -0.298 -0.846", "O -2.874 -0.496 1.878", "O -1.400 1.957 1.706", "O -1.693 1.892 -0.772", "H 4.157 0.966 -0.726", "H 3.208 0.352 1.359", "H 3.936 -1.326 -0.151", "H 2.564 -2.204 -2.990", "H 0.566 -1.344 -3.935", "H 2.549 -0.039 -3.960", "H -0.218 -1.808 1.390", "H 1.149 -3.211 -0.092", "H -1.073 -2.449 -0.821", "H -3.232 -0.454 0.125", "H -2.163 -1.155 1.943", "H -1.527 1.966 0.654", "H -2.407 0.362 1.938", "H -2.808 -1.004 -1.256", "H -2.329 1.138 -0.895", "H -0.813 1.500 -1.028"], "saddle 5": ["F -2.588 1.886 0.399", "Si -1.630 2.626 1.440", "F -2.637 3.271 2.504", "F -1.030 3.885 0.661", "Si -0.491 -1.325 -0.823", "Si -2.333 -1.257 -2.282", "Si 0.772 -2.850 -2.092", "Ge 0.595 0.653 -1.683", "O 2.222 1.747 1.664", "O -0.385 -0.659 2.391", "O -0.523 1.726 2.083", "O 2.229 -0.716 2.883", "H -2.037 -1.057 -3.738", "H -3.141 -2.517 -2.226", "H -3.298 -0.167 -1.935", "H 2.185 -2.956 -1.609", "H 0.231 -4.244 -2.007", "H 0.891 -2.574 -3.561", "H 0.767 0.767 -3.230", "H 2.046 0.822 -1.135", "H -0.114 1.977 -1.280", "H -0.484 -1.020 1.454", "H 0.586 -0.793 2.615", "H 2.705 -1.366 2.344", "H -0.499 0.541 2.252", "H 2.345 1.599 0.712", "H 1.248 1.847 1.770", "H 2.369 0.154 2.428"], "intermediate 5": ["F -2.585 1.924 0.418", "Si -1.610 2.653 1.460", "F -2.626 3.325 2.507", "F -1.022 3.908 0.655", "Si -0.467 -1.288 -0.830", "Si -2.333 -1.255 -2.256", "Si 0.795 -2.850 -2.049", "Ge 0.608 0.683 -1.715", "O 2.170 1.741 1.706", "O -0.364 -0.695 2.337", "O -0.525 1.747 2.112", "O 2.189 -0.747 2.815", "H -2.054 -1.092 -3.719", "H -3.140 -2.512 -2.155", "H -3.287 -0.152 -1.920", "H 2.207 -2.940 -1.560", "H 0.253 -4.240 -1.923", "H 0.912 -2.613 -3.524", "H 0.789 0.765 -3.262", "H 2.052 0.874 -1.156", "H -0.122 2.002 -1.340", "H -0.464 -1.022 1.367", "H 0.623 -0.822 2.559", "H 2.664 -1.380 2.253", "H -0.489 0.378 2.262", "H 2.303 1.638 0.750", "H 1.189 1.829 1.811", "H 2.334 0.142 2.395"], "saddle 6": ["F -2.464 2.092 0.470", "Si -1.418 2.747 1.498", "F -2.358 3.631 2.459", "F -0.653 3.857 0.622", "Si -0.426 -1.067 -0.936", "Si -2.375 -1.370 -2.210", "Si 0.991 -2.691 -1.871", "Ge 0.477 0.919 -1.952", "O 2.140 1.465 1.660", "O -0.520 -0.812 2.140", "O -0.487 1.744 2.233", "O 2.107 -1.125 2.521", "H -2.168 -1.339 -3.690", "H -3.031 -2.680 -1.917", "H -3.398 -0.322 -1.918", "H 2.393 -2.552 -1.377", "H 0.566 -4.079 -1.519", "H 1.079 -2.657 -3.363", "H 0.762 0.801 -3.475", "H 1.834 1.338 -1.320", "H -0.449 2.152 -1.799", "H -0.531 -0.969 0.939", "H 0.427 -1.034 2.385", "H 2.439 -1.164 3.431", "H -0.569 0.209 2.222", "H 2.201 1.465 0.691", "H 1.177 1.628 1.848", "H 2.252 -0.187 2.228"]}, "run_times": ["search by a learned potential (OrbMol-v2) plus a model of solvation (28 atoms): 822 s on 32 vCPUs (AMD EPYC).", "convergence of saddles, with the descents to their ends, by B3LYP-D4 in C-PCM water, in PySCF, 12 runs (28 atoms): 324 to 1,936 s each on 16 vCPUs (AMD EPYC, Intel Xeon).", "relaxation of the lowest candidates by B3LYP-D4 in C-PCM water, in PySCF, 7 runs (28 atoms): 558 to 793 s each on 16 vCPUs (AMD EPYC, Intel Xeon).", "vibrations by B3LYP-D4 in C-PCM water, in PySCF, 14 runs (28 atoms): 562 to 1,251 s each on 32 vCPUs (AMD EPYC, Intel Xeon).", "def2-TZVPD single points in PySCF, in four functionals in SMD water, and in ωB97M-V also in C-PCM and a vacuum, 18 runs (28 atoms): 519 to 992 s each on 8 vCPUs (AMD EPYC, Intel Xeon).", "search by a learned potential (OrbMol-v2) plus a model of solvation, 3 runs (11 to 17 atoms): 31 to 298 s each on 16 vCPUs (AMD EPYC).", "relaxation of the lowest candidates by B3LYP-D4 in C-PCM water, in PySCF (17 atoms): 64 s on 8 vCPUs (AMD EPYC).", "vibrations by B3LYP-D4 in C-PCM water, in PySCF, 2 runs (14 to 17 atoms): 124 to 302 s each on 16 vCPUs (AMD EPYC).", "relaxation of the lowest candidates by B3LYP-D4 in C-PCM water, in PySCF, 4 runs (3 to 14 atoms): 16 to 144 s each on 4 vCPUs (AMD EPYC).", "vibrations by B3LYP-D4 in C-PCM water, in PySCF, 3 runs (3 to 11 atoms): 7 to 101 s each on 4 vCPUs (AMD EPYC).", "search by a learned potential (OrbMol-v2) plus a model of solvation, 2 runs (3 to 6 atoms): 10 to 93 s each on 4 vCPUs (AMD EPYC).", "def2-TZVPD single points in PySCF, in four functionals in SMD water, and in ωB97M-V also in C-PCM and a vacuum, 5 runs (3 to 17 atoms): 18 to 297 s each on 4 vCPUs (AMD EPYC)."]}